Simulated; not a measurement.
{"formula": "Ru2PtGa4", "space_group": "I4/mmm", "property": "electric field gradients and quadrupole couplings", "method": {"name": "r²SCAN", "program": "dft", "known_error": "These runs use's own PAW data, which differ from the ground state's."}, "notes": ["The gradients are for atoms at rest. Vzz is the tensor's principal value of largest size. A coupling is the size of eQVzz/h, for the isotope's tabulated quadrupole moment Q (Stone, IAEA, INDC(NDS)-0833, 2021).", "Spin–orbit coupling is left out, which can move the gradients at and beside Pt. In our tests it moved some heavy elements' by next to nothing, and Bi's in Bi₂Se₃ by over half.", "We haven't compared a gradient at Pt with measurement, so the known error doesn't cover it."], "caution": "Some of these results are doubtful; see the notes after them.", "values": {"sites": {"Ru": {"Vzz_1e21_V_per_m2": 5.06, "asymmetry": 0.18, "isotope": "101Ru", "quadrupole_coupling_size_MHz": 56.3, "highest_NQR_line_MHz": 16.8}, "Pt": {"Vzz_1e21_V_per_m2": 16.0, "asymmetry": 0.0, "Vzz_axis": "along c"}, "Ga": {"Vzz_1e21_V_per_m2": 9.5, "asymmetry": 0.41, "isotope": "69Ga", "quadrupole_coupling_size_MHz": 39.3, "highest_NQR_line_MHz": 20.2}}}, "structure": {"cell": {"a": 5.939, "c": 6.036}, "sites": [["Ru", "4c", 0, 0.5, 0], ["Pt", "2a", 0, 0, 0], ["Ga", "8f", 0.25, 0.25, 0.25]], "relaxed_in": "r²SCAN", "starting_structure": "a calculated one from the Alexandria database"}, "ground_state": {"method": "r²SCAN", "program": "dft", "energy_above_hull_meV_per_atom": 93, "magnetic_order": "none"}, "notes_on_the_results": {"notes": ["By Löwdin's projections in the DFT code, Pt's d orbitals hold 9.00 electrons, and dxy + dx²−y² − (dxz + dyz)/2 − dz² is −0.09, with z along the axis of Vzz. These counts move charge from anions to cations, so they compare only between sites with like neighbours, and to about 0.03 electron. A positive imbalance makes Vzz more positive, but uneven p orbitals, which aren't counted, often outweigh it.", "The gradient at Pt is what is left of large parts that cancel.", "At Ru and Ga, a coarser mesh of k-points may change the gradient by up to a quarter, or by 0.04 × 10²¹ V/m² where it is small."]}, "run_times": {"this_property": ["r²SCAN single point with electric field gradients (7 atoms, 16×16×16 k-mesh): 30 s on 4 vCPUs (Intel Xeon).", "r²SCAN single point with electric field gradients on a coarser k-mesh as a check (7 atoms, 12×12×12 k-mesh): 28 s on 4 vCPUs (Intel Xeon).", "r²SCAN single point (7 atoms, 864 k-points): 31 s on 4 vCPUs (Intel Xeon).", "Together these used 5.9 vCPU-minutes."]}}